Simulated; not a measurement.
{"material": "amorphous Fe₆₄B₂₉Sc₇", "nominal_atomic_percent": {"B": 29.0, "Fe": 64.0, "Sc": 7.0}, "how_its_cells_were_made": "The learned potential PET-OMat-S 1.0 cooled 4 melts of about 100 atoms (starting temperature 2300 to 2600 K) at 64 to 72 K/ps, with its pressure corrected to DFT's, to 45% of their starting temperature, and then to 300 K in a few ps. VASP, in r²SCAN at one k-point, with collinear spin from a ferromagnetic start, then relaxed each glass's atoms and volume at 0 K. So fast a quench leaves more disorder than a real glass has, and the composition may really crystallise or unmix.", "cell": "Number 4 of 4. One cell's values scatter about the glass's.", "atoms_in_the_cell": {"B": 29, "Fe": 64, "Sc": 7}, "structure": {"method": "A learned potential's quench, relaxed in r²SCAN by VASP.", "cubic_cell_side_angstrom": 10.208, "positions_angstrom": {"B": [[0.11, 7.58, 4.61], [2.81, 3.17, 4.62], [8.23, 0.53, 3.71], [10.12, 3.27, 6.36], [8.5, 6.18, 8.58], [2.65, 8.06, 6.43], [1.82, 9.74, 2.92], [2.62, 8.26, 3.35], [3.99, 9.76, 0.44], [5.63, 2.0, 3.47], [9.55, 10.11, 8.64], [6.9, 8.9, 8.52], [7.73, 5.04, 7.54], [0.07, 5.98, 5.18], [8.15, 9.67, 9.52], [0.68, 10.01, 1.56], [7.11, 1.56, 0.68], [1.88, 1.18, 7.9], [6.22, 8.79, 2.73], [6.93, 9.59, 4.1], [1.01, 6.98, 0.76], [3.29, 2.12, 7.39], [0.71, 0.55, 5.55], [0.07, 2.75, 0.22], [9.17, 4.61, 2.58], [5.5, 5.73, 3.8], [3.48, 8.36, 4.96], [2.46, 4.55, 2.0], [5.64, 7.84, 9.05]], "Fe": [[6.69, 7.46, 4.38], [10.02, 8.7, 0.15], [2.4, 6.01, 7.39], [5.99, 3.15, 1.71], [5.2, 10.1, 8.84], [3.63, 4.01, 6.5], [2.19, 1.18, 4.13], [8.73, 1.68, 9.46], [6.54, 2.61, 9.24], [7.15, 4.91, 2.78], [6.56, 6.96, 1.92], [9.24, 1.79, 5.16], [3.33, 4.98, 3.86], [9.81, 5.12, 7.08], [4.6, 6.19, 5.78], [6.99, 5.14, 5.36], [3.31, 1.18, 9.27], [2.74, 5.61, 10.1], [5.82, 4.28, 7.3], [0.86, 0.88, 9.83], [9.0, 8.19, 8.05], [8.35, 8.75, 2.53], [6.7, 0.68, 2.42], [4.91, 1.36, 0.8], [0.62, 7.41, 6.66], [7.86, 2.66, 3.4], [7.52, 0.56, 7.65], [0.37, 6.36, 9.08], [8.52, 6.74, 6.06], [5.35, 3.76, 4.41], [0.96, 9.58, 7.42], [0.02, 0.33, 3.49], [8.0, 2.97, 7.02], [6.72, 1.25, 5.18], [0.73, 5.59, 3.13], [2.34, 8.76, 1.2], [6.7, 6.83, 7.53], [5.36, 1.78, 7.36], [4.5, 7.41, 3.36], [9.17, 4.31, 4.71], [2.51, 3.07, 0.61], [8.76, 6.55, 3.63], [4.49, 6.11, 8.4], [1.44, 4.5, 5.52], [0.57, 4.69, 0.83], [10.06, 1.46, 7.39], [8.42, 3.38, 1.09], [8.98, 0.77, 1.47], [2.12, 6.77, 4.75], [3.69, 2.74, 2.75], [3.12, 0.02, 6.49], [2.56, 0.89, 1.47], [0.47, 8.05, 2.65], [4.22, 3.57, 9.07], [4.26, 1.8, 5.28], [2.6, 6.62, 2.05], [1.48, 9.06, 4.9], [9.05, 4.16, 9.15], [9.05, 6.32, 1.21], [1.71, 2.25, 6.09], [7.71, 7.61, 9.99], [6.32, 9.36, 0.59], [4.6, 5.11, 1.8], [4.6, 7.58, 0.63]], "Sc": [[1.45, 3.6, 8.46], [6.53, 5.23, 9.97], [8.83, 9.32, 5.6], [4.33, 10.07, 3.34], [2.81, 8.34, 8.87], [0.7, 2.89, 2.88], [5.52, 9.0, 6.34]]}}, "density": {"method": "The volume that VASP's r²SCAN gave after the learned potential's quench.", "known_error": "Against 31 measured amorphous metals it was 3% high on average, and its root-mean-square error in a change was 9%.", "g_per_cm3": 6.56}}